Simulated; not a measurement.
{"formula": "BaLa2ZnO5", "space_group": "I4/mcm", "property": "relaxed structure and ground state", "method": {"name": "HSEsol", "program": "dft", "in_general": "The crystal is relaxed with density functional theory in a plane-wave PAW code, using HSEsol, a hybrid of PBEsol with a quarter of exact exchange at short range, with spin. DFT starts from a learned potential's guess (PET-MAD or PET-OMat) where that lies near the starting structure, and from the starting structure too where the guess goes far. A few collinear magnetic orders are tried wherever a moment survives, and the relaxation keeps the starting symmetry unless such an order lowers it. All this is at 0 K, for perfectly ordered crystals, without zero-point energy, spin–orbit coupling, a Hubbard U or long-range dispersion forces. Here r²SCAN relaxes each crystal first and searches its magnetic orders. HSEsol then relaxes it again on a coarser k-mesh, and its energy is corrected to the usual mesh by the change that r²SCAN shows between the two. In HSE06, where we tested it, that leaves an error of about 2 meV per atom in an insulator, and up to 20 in a metal. Where both functionals give a crystal no moments and a gap of over 0.15 eV, and r²SCAN shows that the coarser mesh displaces its structure, that is corrected in the same way.", "caveats": ["HSEsol keeps HSE06's screening length, which HSE06's authors chose partly by its agreement with 13 solids' measured band gaps, and this crystal may have been among them."]}, "structure": {"cell": {"a": 6.826, "c": 11.47}, "sites": [["Ba", "4a", 0, 0, 0.25], ["La", "8h", 0.1736, 0.6736, 0], ["Zn", "4b", 0, 0.5, 0.25], ["O", "4c", 0, 0, 0], ["O", "16l", 0.1454, 0.6454, 0.3665]], "relaxed_in": "HSEsol", "starting_structure": "a measured one from the Crystallography Open Database", "before_relaxation": {"space_group": "I4/mcm", "cell": {"a": 6.91, "c": 11.598}, "sites": [["Ba", "4a", 0, 0, 0.25], ["La", "8h", 0.1737, 0.6737, 0], ["Zn", "4b", 0, 0.5, 0.25], ["O", "4c", 0, 0, 0], ["O", "16l", 0.1452, 0.6452, 0.3643]]}}, "values": {"volume_Å3_per_atom": 14.84, "density_g_per_cm3": 6.97, "formation_energy_eV_per_atom": -2.98, "band_gap_eV": 4.54, "least_direct_gap_eV": 4.87, "magnetic_order": "none"}, "measured": ["Measured at an unlisted temperature: a = 6.910 Å and c = 11.598 Å (Kaduk et al., Journal of Research of the National Institute of Standards and Technology, 1999; COD 6000290). The relaxed volume is 3.5% smaller. In the measured cell, the relaxed fractional coordinates put every atom within 0.03 Å of its measured place."], "notes_on_the_results": {"notes": ["Relaxed BaLa₂ZnO₅: space group I4/mcm, 18 atoms in the primitive cell, 14.84 Å³ per atom, 6.97 g/cm³", "Neighbours: Ba has 10 O (2 at 2.87 and 8 at 2.94 Å). La has 8 O (2 at 2.32, 2 at 2.52 and 4 at 2.67 Å). Zn has 4 O at 1.94 Å [ZnO₄ tetrahedron, angles 93 to 118°]. O1 has 4 La at 2.52 Å and 2 Ba at 2.87 Å. O2 has 1 Zn at 1.94 Å, 3 La (1 at 2.32 and 2 at 2.67 Å) and 2 Ba at 2.94 Å. The shortest La–Zn distance is 3.32 Å, La–La 3.35 Å, Ba–Zn 3.41 Å and Ba–La 3.82 Å.", "Formation energy: −2.980 eV per atom, from bcc Ba (space group Im-3m), double hcp La (space group P6_3/mmc), hcp Zn (space group P6_3/mmc) and O₂ molecules.", "Magnetism: no moments.", "r²SCAN had relaxed the crystal to 15.35 Å³ per atom.", "Band gap (HSEsol): 4.54 eV, indirect, from Γ to the zone-boundary point k = (0, 0, 1). The least direct gap is 4.87 eV, at the zone-boundary point k = (0, 0, 1). On this structure r²SCAN's gap is 3.56 eV, and its least direct gap is 3.89 eV. Here k is in the reciprocal axes of the conventional cell."]}, "run_times": {"this_calculation": ["r²SCAN single point, 4 runs (18 atoms): from 5 s (16 k-points) to 13 s (128 k-points) on 4 vCPUs (Intel Xeon), summing to 42 s.", "r²SCAN relaxation (18 atoms, 32 k-points, 5 steps): 13 s on 4 vCPUs (Intel Xeon).", "HSEsol relaxation (18 atoms, 16 k-points, 6 steps): 7.4 min on 16 vCPUs (Intel Xeon).", "r²SCAN single point with band energies, 3 runs (18 atoms, 32 k-points): from 6 s (bands at 5 k-points) to 17 s (bands at 42 k-points) on 4 vCPUs (Intel Xeon), summing to 31 s.", "HSEsol single point with band energies (18 atoms, 3×3×3 k-mesh, bands at 2 k-points): 51 s on 16 vCPUs (AMD EPYC).", "Together these used 2.3 vCPU-hours."]}}